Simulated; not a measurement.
{"formula": "C20H22N2NiO10S2", "space_group": "P-1", "property": "band gap and magnetic moments under pressure", "method": {"name": "r²SCAN+rVV10, from cells of slightly less and more volume with the shape and atoms relaxed, at 0 K", "program": "dft", "known_error": "In our tests of r²SCAN on nine mostly stiff crystals without moments, the gap's dE/d ln V was on average 1.0 eV from the measured one and its dE/dP 7 meV per GPa, though a soft crystal's error per GPa can be many times that, and those tests say nothing of a magnet's slopes."}, "notes": ["Its molecules, chains or layers are only weakly bound to one another, so the modulus, and any slope per GPa, is rough.", "The remaining notes are on the crystal's structure and ground state.", "Without a U, the gap in r²SCAN+rVV10 of a compound with moments on an open d shell can be several times too narrow.", "r²SCAN+rVV10 can choose the wrong magnetic order, or give one to a crystal that really has none."], "caution": "The crystal's structure or ground state is in some doubt; see the notes after the results.", "structure": {"cell": {"a": 8.264, "b": 8.543, "c": 9.072, "alpha": 101.6, "beta": 90.37, "gamma": 117.93}, "sites": [["N", "2i", 0.0077, 0.8222, 0.8174], ["H", "2i", 0.068, 0.066, 0.3331], ["H", "2i", 0.0712, 0.2798, 0.5608], ["H", "2i", 0.0841, 0.4653, 0.7377], ["H", "2i", 0.0847, 0.6914, 0.9493], ["H", "2i", 0.202, 0.333, 0.9449], ["H", "2i", 0.2502, 0.1877, 0.8564], ["H", "2i", 0.2516, 0.952, 0.1369], ["H", "2i", 0.3369, 0.0735, 0.0198], ["H", "2i", 0.3954, 0.8563, 0.4716], ["H", "2i", 0.4593, 0.4275, 0.1852], ["H", "2i", 0.468, 0.7738, 0.7], ["Ni", "1a", 0, 0, 0], ["C", "2i", 0.0038, 0.5685, 0.5659], ["C", "2i", 0.0337, 0.1717, 0.3236], ["C", "2i", 0.0359, 0.2933, 0.4506], ["C", "2i", 0.0504, 0.566, 0.7134], ["C", "2i", 0.0506, 0.6933, 0.8343], ["C", "2i", 0.4268, 0.6473, 0.3165], ["C", "2i", 0.429, 0.7466, 0.4617], ["C", "2i", 0.4614, 0.5027, 0.2974], ["C", "2i", 0.4666, 0.699, 0.588], ["C", "2i", 0.4986, 0.4501, 0.4262], ["O", "2i", 0.1459, 0.2072, 0.8851], ["O", "2i", 0.2521, 0.0515, 0.0974], ["O", "2i", 0.2454, 0.7752, 0.1947], ["O", "2i", 0.3307, 0.5711, 0.0247], ["O", "2i", 0.4347, 0.1219, 0.8509], ["S", "2i", 0.3864, 0.7206, 0.1581]], "relaxed_in": "r²SCAN+rVV10", "starting_structure": "a measured one from the Crystallography Open Database"}, "values": {"gap_slope_with_pressure_meV_per_GPa": -135, "gap_slope_with_log_volume_eV": 2.32, "least_direct_gap_slope_with_log_volume_eV": 2.21, "log_moment_slope_with_log_volume": null, "hydrostatic_bulk_modulus_GPa": 17.2}, "ground_state": {"method": "r²SCAN+rVV10", "program": "dft", "energy_above_hull_meV_per_atom": 185, "band_gap_eV": 2.23, "magnetic_order": "ferromagnetic", "kind_of_order_is_decided_in_this_method": false}, "notes_on_the_results": {"notes": ["With 2% less and more volume (steps of 0.02 in ln V), and the shape and atoms relaxed, in the same magnetic order, the pressure changes by +0.37 and −0.32 GPa, which is a bulk modulus of 17.2 GPa. Each 1% of volume changes a by 0.47%, b by 0.27% and c by 0.12%, and the angles too.", "The r²SCAN+rVV10 gap changes by −47 meV when squeezed and by +46 meV when stretched, so dE/d ln V is 2.32 eV and dE/dP is −135.0 meV per GPa.", "The least direct gap changes by −44 meV when squeezed and by +44 meV when stretched, so its dE/d ln V is 2.21 eV and its dE/dP is −128.9 meV per GPa.", "The moments are too weak for a slope, at 0.038 μB per atom. From the squeezed cell to the stretched one, the integral of the spin density's size is 0.038, 0.038 and 0.038 μB per atom.", "The remaining notes are on the crystal's structure and ground state.", "Its volume ends 5% smaller than in the measured structure from which it began. The calculation leaves out thermal and zero-point expansion.", "The magnetic order is undecided, since the lowest states are too close to rank with confidence. The spins lie 8.3 Å or more apart and hardly couple, so they would be paramagnetic at all but the lowest temperatures."]}, "run_times": {"this_property": ["r²SCAN+rVV10 relaxation in a fixed cell, 11 runs (57 atoms, 80 k-points, spin-polarised): from 61 s (1 step) to 3.6 min (8 steps) on 16 vCPUs (AMD EPYC), summing to 23 min.", "r²SCAN+rVV10 single point with band energies, 3 runs (57 atoms, 80 k-points, bands at 52 k-points, spin-polarised): 57 to 67 s each on 16 vCPUs (AMD EPYC), summing to 3.1 min.", "Together these used 7.1 vCPU-hours."]}}